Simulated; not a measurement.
{"property": "adsorption energy", "adsorbate": "MnCp2", "adsorbate_name": "bis(cyclopentadienyl)manganese", "adsorbate_formula": "C10H10Mn", "surface": "α-cristobalite SiO₂(101) with 4.9 single silanols per nm²", "series": ["Adsorption of compounds of Mn on α-cristobalite SiO₂(101) with 4.9 single silanols per nm², changing the ligands", "Adsorption of the compounds MCp2 on α-cristobalite SiO₂(101) with 4.9 single silanols per nm², changing the central atom M", "Adsorption of MnCp2 on the metals, nitrides and oxides that meet in selective deposition, changing the surface"], "definition": "The energy of the slab with one adsorbate, less those of the relaxed clean slab and the free adsorbate, so that a negative one means binding. It has no zero-point, thermal or spin–orbit term.", "method": "Plane-wave PAW DFT, with a dipole correction and Gaussian smearing of 0.01 eV, extrapolated to none. r²SCAN+rVV10 relaxed the slabs at a cutoff of 570 eV with the Γ point. rev-vdW-DF2, RPBE-D3, HSE06-D3 and ωB97M-V are self-consistent single points on those structures, at 510 eV (570 for ωB97M-V). D3 is the dftd3 library's, with zero damping for RPBE and Becke–Johnson damping for HSE06. The free adsorbate is in a box, at Γ, relaxed from a conformer that the learned potential OrbMol chose. The DFT code's cutoffs are the middle of a smooth edge, and its single points have its search for lower electronic states. Its runs with the adsorbate are spin-polarised, with the total moment held.", "slab": "The slab was cut from the bulk crystal, with two sheets of tetrahedra. Its lowest layers are held at the bulk's places, and their cut bonds are capped with H. Its top was annealed with the learned potential PET-MAD-S 1.6, and r²SCAN+rVV10 then chose among several forms. Its cell has 64 O, 32 Si and 16 H, and one adsorbate on one side, which is 0.61 per nm².", "search": "The learned potential PET-MAD with D3 and another learned potential proposed poses from 240 starts and 48 further moves. DFT took a few steps in 14 trials, and went on to relax 4. The search was for the whole molecule, and didn't look for its reactions, whose products may lie much lower. A further search with PET-MAD, from 80 more starts, let the molecule's ligands slip on its metal, and DFT's trials include its best whole poses. Starts were put in contact, so a barrier may lie between the gas and a structure here.", "known_errors": "Against 14 measured energies of small molecules on hydroxylated silica, r²SCAN+rVV10 failed our check. It missed them by 0.51 eV on average (95% of their mean), mostly binding too strongly, and changes between like cases by 0.30 eV (326%). The other methods' errors in the energies were 83% in rev-vdW-DF2, 78% in RPBE-D3, 101% in HSE06-D3 and 93% in ωB97M-V. All but one of those cases set a powder against the best site of a small patch of glass, which has deep hollows and strained Si. They leave out additions across a Si–O bond, by a rule made after the first results. On quartz, the one crystal, r²SCAN+rVV10's error was 5%. None of those adsorbates had Mn. In 76 adsorptions of molecules on silicon and, less often, its oxide and nitride, mostly weak ones, the mean differences from our values corrected to CCSD(T) were 8% (0.05 eV) for r²SCAN+rVV10, 10% for rev-vdW-DF2, 12% for ωB97M-V, 15% for RPBE-D3 and 17% for HSE06-D3. In 70 random cases, two searches that were at least as thorough as this one differed by over 0.05 eV in five (by up to 1.2 eV, or about 50%), and in a sixth only one of them found a minimum with the molecule whole. So a lower structure is missed in a few per cent or more. In 25 cases, 1.3 to 2 times the area moved the energy by 0.02 eV on average (1%), and 0.19 at most. In 27 cases on nine crystalline faces, a slab half as thick again moved it by 0.01 eV on average (1%) and 0.08 at most, but on rutile TiO₂(110) the thickness moved it by up to 0.3 eV (12%).", "adsorption_energy_eV": {"r²SCAN+rVV10": -0.86, "rev-vdW-DF2": -0.71, "RPBE-D3": -0.8, "HSE06-D3": -0.98, "ωB97M-V": -0.89}, "agreement": "The 5 functionals agree on the sign. They span 0.27 eV, or 31% of r²SCAN+rVV10's value.", "log10_of_the_desorption_rate_per_s": {"about": "Only an estimate, which takes the binding energy for the barrier. Its prefactor of 1e16 per second is assumed, and could be off by two or three powers of ten. Each 0.1 eV of error in the energy is about another, and r²SCAN+rVV10 mostly binds too strongly, so the true rate is probably higher, and may lie outside the range. A reaction may come first.", "150 °C": {"r²SCAN+rVV10": 6, "range_over_the_functionals": [4, 8]}, "300 °C": {"r²SCAN+rVV10": 8, "range_over_the_functionals": [7, 10]}}, "in_r²SCAN+rVV10": {"geometry": {"about": "A bond here is a distance within 0.4 Å of the sum of two covalent radii, or 0.3 Å with H, and a partial one within about 0.7 Å.", "binding": "Its Mn is near enough to the surface's O for a long or partial bond.", "bonds_to_the_surface": {"adsorbate Mn (which had bonds to 10 C) to surface O (which had bonds to 1 H and 1 Si)": {"ang": [2.61], "bond_index_ICOBI": [0.08]}}, "height_of_its_lowest_C_over_the_outermost_O_ang": 1.1, "its_most_changed_bonds_free_and_adsorbed_ang": {"Mn–C": [[2.41, 2.55], [2.317, 2.454], [2.301, 2.416], [2.316, 2.424]], "C–C": [[1.423, 1.411], [1.42, 1.43], [1.415, 1.423], [1.415, 1.409]]}, "largest_move_in_the_slab_but_for_H_ang": {"O": 0.44}, "shortest_distance_to_its_periodic_images_ang": 7.09}, "parts_of_the_energy_eV": {"straining_the_slab": 0.15, "straining_the_adsorbate": 0.09, "joining_the_two_in_those_shapes": -1.1}, "rVV10's_term_within_the_whole_eV": -0.45, "bader_charges_e": {"net_on_the_adsorbate's_atoms": 0.06, "at_its_closest_bonds_before_and_after": {"adsorbate Mn (which had bonds to 10 C)": [1.25, 1.3], "surface O (which had bonds to 1 H and 1 Si)": [-1.45, -1.46]}}, "dipole_of_the_free_adsorbate_debye": 0.72, "shift_of_the_vacuum_level_on_adsorption_eV": -0.07, "moments_muB": {"free_adsorbate": 5.0, "clean_slab": 0.0, "slab_with_the_adsorbate": 5.0, "of_which_on_the_adsorbate_by_hirshfeld": 4.92}, "other_relaxed_structures": [{"binding": "Its Mn is bonded to 1 O of the surface. Within the adsorbate 1 Mn–C bond opened.", "closest_bonds": ["adsorbate Mn (which had bonds to 10 C) to surface O (which had bonds to 1 H and 1 Si), 2.21 Å"], "energy_from_the_same_zero_eV": -0.83}], "structure": {"about": "In Å, from the slab's nearest atom, with z along the outward normal.", "cell_ang": [[12.857, 0.0, 0.0], [-2.052, 12.692, 0.0], [0.0, 0.0, 29.0]], "adsorbate": ["Mn -4.25 -0.88 1.55", "C -6.52 -0.52 1.45", "C -6.23 -0.30 2.83", "C -5.47 0.88 2.93", "C -5.27 1.40 1.64", "C -5.91 0.54 0.71", "H -7.09 -1.34 1.04", "H -6.56 -0.93 3.65", "H -5.08 1.30 3.85", "H -4.71 2.29 1.38", "H -5.93 0.67 -0.36", "C -2.00 -0.13 1.17", "C -2.18 -0.07 2.57", "C -2.42 -1.38 3.05", "C -2.39 -2.26 1.93", "C -2.12 -1.50 0.78", "H -1.89 0.72 0.51", "H -2.18 0.83 3.17", "H -2.60 -1.66 4.07", "H -2.50 -3.34 1.97", "H -2.04 -1.88 -0.23"], "nearest_atoms_of_the_slab": ["H 0.00 0.00 0.00", "H -8.15 0.64 0.25", "O -6.40 -1.05 -2.16", "O -5.02 -2.50 -0.35", "O -3.81 -0.77 -1.80", "H -9.07 -1.91 -0.57", "O 0.38 0.43 -0.78", "O -7.48 2.38 -1.76", "O -1.29 -0.72 -2.57", "O -8.77 -2.81 -0.73", "H -5.43 -3.37 -0.24", "O -3.16 3.55 -0.75", "O -4.96 2.54 -2.45", "O -8.90 0.61 -0.36", "H -2.24 3.55 -0.45", "Si -5.02 -1.83 -1.84", "O -2.58 1.52 -2.36", "O -2.65 -4.14 -2.21", "Si -2.73 -0.04 -2.76", "Si -8.73 1.35 -1.79", "O -0.07 -4.03 -1.75", "H 0.44 2.97 -0.21", "Si 0.24 -0.31 -2.21", "O -1.72 -5.71 -0.41", "Si -6.43 3.16 -2.71", "Si -1.35 -5.02 -1.83", "O -8.53 0.23 -2.96", "O -0.01 3.80 -0.41"]}}, "orbital_levels_from_the_vacuum_eV": {"about": "A thin slab's edges differ from a thick crystal's, and may be those of either face. An empty level within 1.2 eV of the vacuum is left out.", "r²SCAN+rVV10": {"clean_slab_over_the_whole_zone": {"highest_filled": -8.31, "lowest_empty": -1.59}, "free_adsorbate": {"highest_filled": -4.08, "lowest_empty": -2.24}, "with_the_adsorbate_on_the_mesh": {"highest_filled": -4.28, "lowest_empty": -2.07, "shares_of_those_on_the_adsorbate": [0.97, 0.97]}}, "HSE06": {"clean_slab_over_the_whole_zone": {"highest_filled": -9.17, "lowest_empty": -1.4}, "free_adsorbate": {"highest_filled": -4.78, "lowest_empty": -1.45}, "with_the_adsorbate_on_the_mesh": {"highest_filled": -4.92, "lowest_empty": -1.31, "shares_of_those_on_the_adsorbate": [0.97, 0.65]}}}, "runs_below": "They are those on the slab with its adsorbate, and any that ran out of memory. The references' had like inputs, and are left out with their warnings. The first steps were stopped after six on purpose, which the DFT code can call a failure.", "run_times": ["relaxations with a learned potential, and not DFT (133 atoms): 53 s on one shared H100.", "search for poses with the learned potential PET-MAD-S 1.6.0 and D3, 2 runs (133 atoms): 1,791 to 2,497 s each on 16 vCPUs (AMD EPYC).", "r²SCAN+rVV10 first steps from several poses in the DFT code, 4 runs (133 atoms): 435 to 1,160 s each on 8 vCPUs (AMD EPYC, Intel Xeon).", "r²SCAN+rVV10 relaxation, 4 runs (133 atoms): 706 to 1,072 s each on 8 vCPUs (AMD EPYC).", "r²SCAN+rVV10 single point, 2 runs (133 atoms): 244 to 504 s each on 8 vCPUs (AMD EPYC, Intel Xeon).", "rev-vdW-DF2 and RPBE single points (133 atoms): 290 s on 8 vCPUs (AMD EPYC).", "HSE06 single point (133 atoms): 27 s on one H200.", "ωB97M-V single point (133 atoms): 41 s on one H200."]}